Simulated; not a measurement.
{"formula": "Ca3(PO4)2", "space_group": "R-3m", "property": "dielectric response", "method": {"name": "r²SCAN perturbation theory, at 0 K", "program": "dft", "known_error": "In our tests against measurements, in r²SCAN, electronic permittivities of main-group and closed-shell compounds were typically 4% too high (65 crystals)."}, "notes": ["The indices and the reflectance, at normal incidence, hold well below the gap and above the vibrations, and the polarisability is by Clausius and Mossotti's relation. A single permittivity is a mean over directions, and the single index and the reflectance follow from the mean electronic permittivity. The principal indices are listed lowest first, and the birefringence is their spread.", "Tensors have x along a and y in the plane of a and b, and a Born tensor is that of the atom at its site's listed position, with a row for each direction of the field. An element's sites are numbered in the structure's order.", "The listed frequencies are harmonic, at Γ and transverse, with each degenerate set given once, and a negative one is imaginary. Stability away from Γ wasn't calculated.", "The remaining notes are on the crystal's structure and ground state.", "The measured crystal that matches it was made under high pressure, and may be only metastable at normal pressure.", "A real form can lie above another if it is made at high pressure or temperature. DFT can also misrank two forms, as r²SCAN puts rutile above anatase, and hcp Co above bcc.", "The gap in r²SCAN is typically 20 to 30% too narrow, by our tests."], "caution": "Some of these results are doubtful; see the notes after them.", "structure": {"cell": {"a": 5.245, "c": 18.638}, "sites": [["Ca", "3a", 0, 0, 0], ["Ca", "6c", 0, 0, 0.2032], ["P", "6c", 0, 0, 0.4051], ["O", "6c", 0, 0, 0.3233], ["O", "18h", 0.1602, 0.8398, 0.567]], "relaxed_in": "r²SCAN", "starting_structure": "a measured one from the Crystallography Open Database"}, "values": {"static_permittivity": null, "electronic_permittivity": 3.03, "ionic_permittivity": null, "refractive_index": 1.74, "principal_refractive_indices": [1.735, 1.735, 1.756], "birefringence": 0.021, "reflectance_below_the_gap": 0.073, "electronic_polarisability_Å3_per_formula_unit": 14.3, "static_permittivity_tensor": null, "electronic_permittivity_tensor": [[3.01, 0, 0], [0, 3.01, 0], [0, 0, 3.08]], "born_charges_e": [{"site": "Ca1", "mean": 2.52, "tensor": [[2.57, 0, 0], [0, 2.57, 0], [0, 0, 2.43]]}, {"site": "Ca2", "mean": 2.63, "tensor": [[2.5, 0, 0], [0, 2.5, 0], [0, 0, 2.9]]}, {"site": "P", "mean": 3.4, "tensor": [[3.35, 0, 0], [0, 3.35, 0], [0, 0, 3.51]]}, {"site": "O1", "mean": -1.79, "tensor": [[-1.34, 0, 0], [0, -1.34, 0], [0, 0, -2.7]]}, {"site": "O2", "mean": -1.83, "tensor": [[-2.15, 0.38, 0.27], [0.38, -1.71, -0.15], [0.3, -0.17, -1.64]]}], "infrared_active_frequencies_cm-1": [69, 116, 247, 255, 292, 457, 552, 562, 967, 1012, 1096], "permittivity_that_each_adds": null, "other_optical_frequencies_cm-1": [-46, 123, 160, 191, 210, 225, 294, 405, 566, 637, 976, 1003, 1091], "highest_polar_longitudinal_frequency_cm-1": 1195}, "measured": ["The measured highest Raman-active phonon that isn't an LO mode is 1095 cm⁻¹, by Raman spectroscopy (quoted by Zhai et al., Solid State Communications, 2011).", "The measured refractive index is 1.706, for light polarised along c, by the immersion method, on small synthetic crystals (Xie et al., European Journal of Mineralogy, 2003).", "The measured refractive index is 1.701, for light polarised in the basal plane, by the immersion method, on small synthetic crystals (Xie et al., European Journal of Mineralogy, 2003).", "A measured frequency includes anharmonicity, which a harmonic one leaves out, and a mode that the measurement doesn't see can lie higher.", "An index that is measured with visible or near-infrared light lies above its long-wavelength limit, and the more so the nearer the light is to the gap.", "Measured on Ca3(PO4)2 (α, P21/c): size of the birefringence 0.003."], "ground_state": {"method": "r²SCAN", "program": "dft", "energy_above_hull_meV_per_atom": 15, "magnetic_order": "none"}, "notes_on_the_results": {"notes": ["The static permittivity is too unsure to count as a result. A vibration at Γ is imaginary, at 46i cm⁻¹, so in r²SCAN the crystal would distort, unless zero-point motion or heat holds it. The ions' response holds only at a minimum. Moving the atoms along the vibration at 46i cm⁻¹ would lower the space group to R-3. As calculated, the static permittivity would be 34.6 in the plane of a and b and 8.60 along c, with a mean of 25.9.", "The lowest optical vibration's kinetic energy is 100% O, and the highest one's 64% O and 36% P.", "By site, the lowest vibration's kinetic energy is 100% O2.", "The structure's symmetry forbids piezoelectricity.", "The remaining notes are on the crystal's structure and ground state.", "The crystal lies 15 meV per atom above another structure of this formula, one from the Materials Project in space group R3."]}, "run_times": {"this_property": ["r²SCAN DFPT Γ-point phonons, permittivity and Born charges with their ground state (13 atoms, 108 k-points, 108-point k-mesh for the density and further k-points of its own for the field's response): 18 s on 16 vCPUs (AMD EPYC)."]}}